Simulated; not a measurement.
{"formula": "RbNp2Cl8", "space_group": "P-1", "property": "magnetic ground state among collinear orders", "method": {"name": "r²SCAN+U (U = 1 eV on Np)", "program": "dft", "known_error": "Our tests don't give its error for the magnetic order of a compound of Np or Pu, and it can choose the wrong order, or give one to a crystal that really has none."}, "notes": ["The moments are spins alone, and a site's is that within a sphere whose radius is about 0.4 of its atom's shortest bond.", "A label such as Cl2 counts that element's sites, in the structure's order.", "The values with spin–orbit coupling rest on a further run, with no atom moved and the spins started along c. All the others leave it out. A small change in an actinide's spin doesn't show that the coupling matters little.", "The polarisation is averaged over about 0.1 eV.", "The moments on neptunium are the spins alone, without the orbital moment, which opposes the spin and is usually as large or larger. The real moments on neptunium, and their order, may be quite different, or they may vanish."], "caution": "Some of these results are doubtful; see the notes after them.", "values": {"magnetic_order": "ferromagnetic", "kind_of_order_is_decided_in_this_method": false, "net_moment_μB_per_formula_unit": 7.0, "magnetisation_T": 0.28, "site_moments_μB": {"Np": 3.33, "Cl2": -0.03, "Cl3": -0.03}, "spin_polarisation_at_fermi_level_percent": 100, "whole_band_gap_of_the_insulating_spin_eV": 3.76, "with_spin_orbit": {"sizes_of_spin_moments_μB": {"Np": 3.19}, "net_spin_moment_μB_per_formula_unit": 6.74}, "without_it_on_the_same_k_points": {"sizes_of_spin_moments_μB": {"Np": 3.33}, "net_spin_moment_μB_per_formula_unit": 7.0}, "list_of_orders_from_another_structure_or_filling": [{"order": "spins opposed in none of the Np–Np pairs at 4.59 Å, half at 4.65 Å and none at 5.43 Å", "energy_meV_per_magnetic_atom": -17.2}, {"order": "spins opposed in all of the Np–Np pairs at 4.59 Å, half at 4.65 Å and none at 5.43 Å", "energy_meV_per_magnetic_atom": -8.5}, {"order": "spins opposed in none of the Np–Np pairs at 4.59 Å, all at 4.65 Å and none at 5.43 Å", "energy_meV_per_magnetic_atom": -4.5}, {"order": "spins opposed in all of the Np–Np pairs at 4.59 Å, all at 4.65 Å and none at 5.43 Å", "energy_meV_per_magnetic_atom": -3.1}, {"order": "spins opposed in none of the Np–Np pairs at 4.59 Å, none at 4.65 Å and all at 5.43 Å", "energy_meV_per_magnetic_atom": -2.9}, {"order": "parallel spins", "energy_meV_per_magnetic_atom": 0}]}, "structure": {"cell": {"a": 5.479, "b": 7.408, "c": 7.906, "alpha": 112.44, "beta": 94.07, "gamma": 96.25}, "sites": [["Rb", "1a", 0, 0, 0], ["Np", "2i", 0.4895, 0.673, 0.3172], ["Cl", "2i", 0.0079, 0.7048, 0.2308], ["Cl", "2i", 0.2244, 0.3871, 0.4124], ["Cl", "2i", 0.3705, 0.9395, 0.6501], ["Cl", "2i", 0.4645, 0.6902, 0.9536]], "relaxed_in": "r²SCAN+U (U = 1 eV on Np)", "starting_structure": "a calculated one from the Open Quantum Materials Database"}, "ground_state": {"method": "r²SCAN+U", "program": "dft", "energy_above_hull_meV_per_atom": 25}, "notes_on_the_results": {"notes": ["By their coarse meshes of k-points, the list's energies can be several meV off.", "The runs in the list of orders had another structure, spin state or filling of the orbitals than the ground state, so their energies don't measure the coupling of its spins.", "The crystal's relaxation began in space group C2/m with 11 atoms in the primitive cell, and didn't keep that symmetry.", "The magnetic order is undecided, since the lowest states are too close to rank with confidence. One of them has opposed spins and no net moment, and the values are for another. The pairs that Cl bridges at over 140° are Np–Cl–Np at 5.48 Å (147°).", "This is the lowest state found from 12 collinear starts. The list's distances and energies, per Np, are from rougher runs with fewer k-points, on the structure to which parallel spins first relaxed. With the two compared states relaxed and with the full k-points, the best other state lies 0.5 meV per Np higher. The list leaves out further states, from +0.4 up.", "Parallel spins gain 38 meV per Np by a distortion that changes the crystal's symmetry, to which an opposed order led, and the comparison allows for that. Much of that gain may come from another filling of the f orbitals, and not from the atoms' moves.", "The electrons with a U may settle in several states, and this is the lowest that a search found in this cell. The orbitals with a U have less symmetry than the starting structure, and the atoms were free to follow. An order of f orbitals can distort a crystal far more here than it really does.", "The ground state's Fermi level lies about 0.2 eV above a gap of about 0.6 eV, with 1 electron between them for every 11 atoms, and about 0.2 eV below a gap of about 1.6 eV, with 1 hole between them for every 11 atoms. It is a half-metal, with its gap in the minority spin.", "The crystal comes out as a metal with its U, which suits insulators: a U favours moments, and an order of charges or orbitals that would open a gap can be missed.", "Spin–orbit coupling takes the ground state's density of states at the Fermi level from 0.45 to 0.54 per eV per atom."]}}